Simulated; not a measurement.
{"formula": "Y5ScAl6", "space_group": "Immm", "property": "relaxed structure and formation energy", "method": {"name": "r²SCAN", "program": "dft", "known_error": "On alloys and other crystals with few anions or none in our tests, it missed measured formation enthalpies by 0.05 eV per atom and volumes by 1.5% on average. Its competing phases and elements may have used any of our builds. Put on one zero, their energies agreed within 0.13 meV per atom in nine of ten, but about one magnetic run in fifty ended in another state."}, "notes": ["A learned potential took the relaxation's first steps, and DFT finished it. No distortion of lower symmetry was looked for, except any that an order of spins or orbitals brings, so the crystal may be unstable against one.", "The hull is built from a list of measured and predicted phases of these elements, in the same method. Most of those were relaxed by a learned potential and then loosely by DFT, which in a few left the potential's cell as it was.", "In our tests the cohesive energies of 22 transition metals missed by 0.4 eV per atom on average, and a compound carries its elements' errors in proportion.", "The states at the Fermi level are averaged over about 0.1 eV.", "A label such as Y1 counts that element's sites, in the structure's order.", "The formation energy is relative to hcp Y (ferromagnetic in r²SCAN, unlike the real metal; the moments lower that metal by about 40 meV per Y atom), hcp Sc (ferromagnetic in r²SCAN, unlike the real metal; the moments lower that metal by about 40 meV per Sc atom) and fcc Al.", "Our list of phases has no other structure of this formula, so none was compared."], "structure": {"cell": {"a": 5.06, "b": 7.077, "c": 15.17}, "sites": [["Y", "2a", 0, 0, 0], ["Y", "4i", 0, 0, 0.3262], ["Y", "4j", 0.5, 0, 0.1628], ["Sc", "2d", 0.5, 0, 0.5], ["Al", "4h", 0, 0.2259, 0.5], ["Al", "8l", 0, 0.2624, 0.1613]], "relaxed_in": "r²SCAN", "before_relaxation": {"source": "a calculated one from the Alexandria database", "space_group": "Immm", "cell": {"a": 5.074, "b": 7.074, "c": 15.22}, "sites": [["Y", "2a", 0, 0, 0], ["Y", "4i", 0, 0, 0.3264], ["Y", "4j", 0.5, 0, 0.1627], ["Sc", "2d", 0.5, 0, 0.5], ["Al", "4h", 0, 0.2266, 0.5], ["Al", "8l", 0, 0.262, 0.1616]]}}, "values": {"formation_energy_eV_per_atom": -0.434, "energy_above_hull_meV_per_atom": 49, "cohesive_energy_eV_per_atom": 4.28, "band_gap_eV": 0.0, "states_at_fermi_level_per_eV_per_atom": 0.34, "unenhanced_sommerfeld_coefficient_mJ_per_K2_per_mol_of_atoms": 0.8, "density_g_per_cm3": 3.98, "volume_Å3_per_atom": 22.64, "magnetic_order": "none", "dimensions_of_bonding": 3, "is_polar": false, "nearest_neighbours_Å": {"Sc–Al": 2.97, "Y–Al": 3.04}, "neighbours": {"Y1": "8 Al (4 at 3.07 and 4 at 3.19 Å), 4 Y at 3.54 Å and 2 Sc at 3.54 Å", "Y2": "8 Al (4 at 3.04, 2 at 3.08 and 2 at 3.11 Å), 4 Y at 3.54 Å and 2 Sc at 3.65 Å", "Y3": "8 Al (6 at 3.14 and 2 at 3.15 Å) and 6 Y at 3.54 Å", "Sc": "8 Al (4 at 2.97 and 4 at 2.99 Å) and 6 Y (2 at 3.54 and 4 at 3.65 Å)", "Al1": "2 Sc at 2.99 Å, 6 Y (2 at 3.08, 2 at 3.14 and 2 at 3.19 Å) and 1 Al at 3.20 Å", "Al2": "1 Sc at 2.97 Å and 7 Y at 3.04 to 3.15 Å"}, "lowest_mixture_of_other_formulas": [{"formula": "Y2ScAl3", "space_group": "P6_3/mmc", "share_of_atoms": 0.5, "formation_energy_eV_per_atom": -0.486, "structure_is_from": "our own calculations"}, {"formula": "YAl", "space_group": "Pbcm", "share_of_atoms": 0.5, "formation_energy_eV_per_atom": -0.479, "structure_is_by_analogy": true}], "energy_above_that_mixture_meV_per_atom": 49}, "notes_on_the_results": {"notes": ["The relaxed crystal is itself among the listed phases, one from Alexandria.", "No lower state came from starting with parallel spins."]}, "run_times": {"relaxation_and_ground_state": ["The learned potential PET-MAD, first guess at the structure, which DFT may not use (12 atoms): 13 s on 4 vCPUs (AMD EPYC).", "r²SCAN single point, 5 runs (12 atoms): from 13 s (135 k-points, light settings) to 25 s (320 k-points) on 4 vCPUs (AMD EPYC), summing to 95 s.", "r²SCAN relaxation (12 atoms, 144 k-points, 4 steps): 11 s on 16 vCPUs (Intel Xeon).", "r²SCAN single point with band energies (12 atoms, 200 k-points, bands at 162 k-points): 11 s on 16 vCPUs (AMD EPYC).", "Together these used 13 vCPU-minutes."]}}